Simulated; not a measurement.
{"formula": "Na3Ti2O2(PO4)2F", "space_group": "Fmm2", "property": "effective masses", "method": {"name": "r²SCAN without spin–orbit coupling or phonons, as the bare bands' conductivity masses, averaged over each edge's carriers at 300 K", "program": "The DFT code and BoltzTraP2 26.3.1"}, "notes": ["A carrier's mass is the harmonic mean over directions.", "The distance to the next band is the least at one k-point, among the states within 0.1 eV of the edge.", "Values are capped at 50 mₑ. A heavier mass is only rough, and the interpolation's noise can make it far too light.", "Coordinates of k are in the reciprocal axes of the conventional cell.", "The remaining notes are on the crystal's structure and ground state.", "In a wide-gap oxide of Ti, V, Nb, Ta, Mo or W, the gap in r²SCAN is typically 0 to 15% below the measured edge of absorption, by our tests."], "caution": "Some of these results are doubtful; see the notes after them.", "values": {"electron_mass_mₑ": 4.0, "electron_masses_by_direction_mₑ": {"along a": 2.7, "along c": 2.7, "along b": "over 50"}, "electron_density_of_states_mass_mₑ": 6.9, "effective_density_of_conduction_states_at_300_K_per_cm3": 4.5e+20, "conduction_bottom_at": "zone-boundary point k = (1, 0, 0)", "distance_to_the_next_conduction_band_eV": 0.02, "hole_mass_mₑ": 3.5, "hole_masses_by_direction_mₑ": {"along a": 2.2, "along c": 2.5, "along b": "over 50"}, "hole_density_of_states_mass_mₑ": 5.7, "effective_density_of_valence_states_at_300_K_per_cm3": 3.4e+20, "valence_top_at": "zone-boundary point k = (0, 1, 0)", "distance_to_the_next_valence_band_eV": 0.31}, "structure": {"cell": {"a": 9.065, "b": 10.58, "c": 9.1}, "sites": [["Na", "4a", 0, 0, 0], ["Na", "8d", 0.2148, 0, 0.2601], ["Ti", "8c", 0, 0.1988, 0.7269], ["P", "8b", 0.25, 0.25, 0.4875], ["O", "8c", 0, 0.142, 0.2155], ["O", "16e", 0.1516, 0.1659, 0.8906], ["O", "16e", 0.1586, 0.1601, 0.5843], ["F", "4a", 0, 0, 0.7459]], "relaxed_in": "r²SCAN", "starting_structure": "a calculated one from the Materials Project"}, "ground_state": {"method": "r²SCAN", "program": "dft", "energy_above_hull_meV_per_atom": 5, "magnetic_order": "none"}, "notes_on_the_results": {"notes": ["Electrons, whose edge lies at the zone-boundary point k = (1, 0, 0): 2.67 mₑ along a, 2.70 along c and 67 along b, with a harmonic mean of 3.95. Their density-of-states mass, with all bands and valleys, is 6.89 mₑ. At the edge's own wavevector, the next band lies 0.05 eV higher. Among the states within 0.1 eV of the edge, that vertical distance falls to about 0.02 eV.", "Holes, whose edge lies at the zone-boundary point k = (0, 1, 0): 2.17 mₑ along a, 2.54 along c and 120 along b, with a harmonic mean of 3.47. Their density-of-states mass, with all bands and valleys, is 5.71 mₑ. At the edge's own wavevector, the next band lies 0.54 eV lower. Among the states within 0.1 eV of the edge, that vertical distance falls to about 0.31 eV."], "on_the_method": {"known_error": "We have no test on bands as narrow as its electrons' and holes', whose masses depend strongly on the functional, and whose real carriers often hop as small polarons."}}, "run_times": {"this_property": ["r²SCAN single point with band energies, 4 runs (18 atoms, 4×4×4 k-mesh): from 11 s (bands at 48 k-points) to 25 s (bands at 284 k-points) on 16 vCPUs (AMD EPYC), summing to 78 s.", "r²SCAN single point with band energies (18 atoms, 4×4×4 k-mesh, bands at 8 k-points): 11 s on 4 vCPUs (Intel Xeon).", "BoltzTraP2, band interpolation and Boltzmann transport (18 atoms, 5 bands, 300 irreducible k-points): 7 s on 4 vCPUs (Intel Xeon).", "Together these used 22 vCPU-minutes."]}}